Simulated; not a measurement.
{"formula": "Zr4Ir7Si6", "space_group": "Im-3m", "property": "orbital make-up of the electronic states", "method": {"name": "r²SCAN, with Löwdin's projections of the states", "program": "our DFT code", "known_error": "In our tests on 61 crystals, our DFT code and VASP agreed within 0.05 eV on a centre and 1 point on a share nine times in ten, but another choice of orbitals often changes a share by 10 to 60% of itself, and typically moves a centre by 0.1 eV, or by 0.3 for an early metal's d and 0.7 for a metal's p."}, "notes": ["Our DFT code projects the states on free atoms' orbitals, made orthogonal by Löwdin's method, and our own script averages over energy, so counts and shares are approximate.", "A shell's centre is the mean energy of the middle 80% of its filled states, over all its element's atoms, and its marks are the means around their 10% and 90% points. Its count includes its share of the bonds, so a formally empty shell has one too.", "Energies are from the Fermi level, and states are counted down to −12 eV, or −17 for Zr 4d and Si 3p. A shell may have gaps between its marks, so its centre is a mean and needn't be a level. Weight in a distant band can pull a mark far out, and the centre too.", "Densities of states are of both spins, and are converged to about 5%, except beside narrow peaks and in dips. Those at the Fermi level are averaged over about 0.1 eV, so beside a steep edge they take in its tail.", "The rest of the states lies in shells that aren't named, such as most elements' outer s, or in no orbital, as between the atoms. Most metals' empty p shells aren't projected on, so their neighbours' counts and shares take in part of that weight.", "These states are calculated without spin–orbit coupling, which would split Ir 5d."], "structure": {"cell": {"a": 8.066}, "sites": [["Zr", "8c", 0.25, 0.25, 0.25], ["Ir", "2a", 0, 0, 0], ["Ir", "12d", 0.25, 0, 0.5], ["Si", "12e", 0.3206, 0, 0]], "relaxed_in": "r²SCAN", "starting_structure": "a calculated one from the Alexandria database"}, "values": {"filled_shells": {"Zr 4d": {"electrons_per_atom": 3.0, "centre_eV": -3.94, "lower_mark_eV": -7.8, "upper_mark_eV": -1.1}, "Ir 5d": {"electrons_per_atom": 8.0, "centre_eV": -4.24, "lower_mark_eV": -6.9, "upper_mark_eV": -1.9}, "Si 3p": {"electrons_per_atom": 2.9, "centre_eV": -4.95, "lower_mark_eV": -8.0, "upper_mark_eV": -2.0}}, "states_at_the_fermi_level_per_eV_per_atom": 0.21, "mean_states_per_eV_per_atom_in_ranges_from_the_fermi_level": {"−1.5 to 0 eV": 0.28, "−0.3 to 0 eV": 0.15, "0 to 0.3 eV": 0.36, "0 to 1.5 eV": 0.68}, "shares_at_the_fermi_level_percent": {"Ir 5d": 40, "Zr 4d": 40, "Si 3p": 13, "the rest": 7}, "states_at_the_fermi_level_per_eV_per_atom_of_its_element": {"Zr 4d": 0.35, "Ir 5d": 0.2, "Si 3p": 0.078}}, "ground_state": {"method": "r²SCAN", "program": "our DFT code", "energy_above_hull_meV_per_atom": 0, "magnetic_order": "none"}, "notes_on_the_results": {"notes": ["Within 1.5 eV of the Fermi level the density of states, per eV and atom and averaged over about 0.1 eV, is highest (1.50) at +0.80 eV. It stays above half of that from +0.63 to +0.97 eV. Unaveraged, it is under 0.002, as in a gap or a very light band, from about −0.94 to −0.59 eV."]}, "run_times": {"this_property": ["Our DFT code, r²SCAN single point with density of states (17 atoms, 6×6×6 k-mesh, 12×12×12 k-mesh for the density of states): 17 s on 16 vCPUs (AMD EPYC)."]}}